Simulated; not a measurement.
{"formula": "ZnS", "space_group": "R3m", "property": "lattice thermal conductivity", "of": {"temperature_K": 600}, "method": {"name": "the phonons' Boltzmann equation with three-phonon, four-phonon and isotope scattering, and wave-like tunnelling between branches, on forces from r²SCAN", "program": "The DFT code, phono3py 4.13 and FourPhonon 1.3, with our own scripts for the force constants", "known_error": "In our test of r²SCAN near 300 K on 7 crystals with such strongly damped phonons, it was typically a factor of 1.4 from the measured value, and mostly too low."}, "notes": ["The conductivity is a mean over directions, for the perfect lattice as it is at 0 K, whether or not that survives to this temperature.", "The force constants were fitted to the forces in 142 randomly displaced supercells, with Born charges found by perturbation theory with r²SCAN.", "The strongest bonds set the cubic forces' share, which says little of a loosely held atom.", "The carriers' medians are weighted by the heat that each mode carries, and that of the free path needn't be the product of the other two. These medians follow whichever modes still carry the heat, so more scattering can raise them.", "Branches are counted from the lowest at each wavevector.", "The phonons' mesh has 867 wavevectors, and a listed mode's share of the heat is that of all its equivalent wavevectors together. The modes nearest Γ also stand for the longer waves that the mesh misses, so their shares, and those of the lowest frequencies, depend on the mesh. The four-phonon rates are sampled at random, so the lifetime and share of a mode that is scattered mostly that way can be far off.", "Tunnelling between branches is in the conductivity, and is left out of the shares of the heat and of the medians. Tunnelling isn't calculated again for any figure in grains, with one isotope or without four-phonon scattering.", "The grains' walls are taken to scatter every phonon.", "Wavevectors q are in the reciprocal axes of the conventional cell.", "The remaining notes are on the crystal's structure and ground state.", "The gap in r²SCAN is typically 20 to 30% too narrow, by our tests."], "caution": "Some of these results are doubtful; see the notes after them.", "structure": {"cell": {"a": 3.807, "c": 46.807}, "sites": [["Zn", "3a", 0, 0, 0], ["Zn", "3a", 0, 0, 0.1334], ["Zn", "3a", 0, 0, 0.2667], ["Zn", "3a", 0, 0, 0.4], ["Zn", "3a", 0, 0, 0.5335], ["S", "3a", 0, 0, 0.0499], ["S", "3a", 0, 0, 0.1834], ["S", "3a", 0, 0, 0.3166], ["S", "3a", 0, 0, 0.45], ["S", "3a", 0, 0, 0.5834]], "relaxed_in": "r²SCAN", "starting_structure": "a measured one from the Crystallography Open Database"}, "values": {"conductivity_W_per_m_K": 13, "conductivity_by_axis_W_per_m_K": {"a": 13, "b": 13, "c": 13}, "isotopically_pure_conductivity_W_per_m_K": 14, "conductivity_in_100_nm_grains_W_per_m_K": 6.2, "lattice_thermal_diffusivity_mm2_per_s": 6.4, "isochoric_heat_capacity_MJ_per_m3_K": 2.06, "heat_carriers": {"median_free_path_nm": 120, "median_speed_km_per_s": 2.7, "median_lifetime_ps": 45, "percent_of_heat_capacity_that_carries_half_the_heat": 0.87}, "frequency_below_which_heat_is_carried_cm-1": {"50%": 50, "90%": 105}, "percent_of_heat_by_frequency_cm-1": {"0 to 20": 9, "20 to 40": 23, "40 to 60": 28, "60 to 80": 21, "80 to 100": 9, "100 to 120": 2, "120 to 140": 3, "over 140": 5}, "percent_of_heat_by_branch": {"1": 21, "2": 21, "3": 15, "4": 8, "5": 12, "6": 3, "7 to 30": 19}, "modes_that_carry_the_most_heat": [{"branch": 3, "at": "q = (1/17, 0, 0)", "equivalent_wavevectors": 6, "frequency_cm-1": 33, "speed_km_per_s": 5.5, "lifetime_ps": 120, "percent_of_heat": 6.8}, {"branch": 2, "at": "q = (1/17, 0, 0)", "equivalent_wavevectors": 6, "frequency_cm-1": 17, "speed_km_per_s": 2.8, "lifetime_ps": 260, "percent_of_heat": 3.6}, {"branch": 5, "at": "q = (1/17, 0, 1)", "equivalent_wavevectors": 6, "frequency_cm-1": 50, "speed_km_per_s": 5.2, "lifetime_ps": 62, "percent_of_heat": 3.3}, {"branch": 1, "at": "q = (1/17, 0, 0)", "equivalent_wavevectors": 6, "frequency_cm-1": 16, "speed_km_per_s": 2.7, "lifetime_ps": 220, "percent_of_heat": 3.0}, {"branch": 5, "at": "q = (0, 1/17, 1)", "equivalent_wavevectors": 6, "frequency_cm-1": 49, "speed_km_per_s": 5.2, "lifetime_ps": 58, "percent_of_heat": 3.0}, {"branch": 5, "at": "q = (0, 0, 1)", "equivalent_wavevectors": 2, "frequency_cm-1": 43, "speed_km_per_s": 5.9, "lifetime_ps": 68, "percent_of_heat": 2.1}, {"branch": 1, "at": "q = (1/17, 0, 1)", "equivalent_wavevectors": 6, "frequency_cm-1": 24, "speed_km_per_s": 2.6, "lifetime_ps": 160, "percent_of_heat": 2.0}, {"branch": 1, "at": "q = (0, 1/17, 1)", "equivalent_wavevectors": 6, "frequency_cm-1": 26, "speed_km_per_s": 2.7, "lifetime_ps": 140, "percent_of_heat": 2.0}], "heat_capacity_weighted_anharmonic_linewidth_percent_of_frequency": 4.1, "cubic_forces_at_classical_thermal_displacements_percent_of_harmonic": 30, "four_phonon_percent_of_heat_carrying_phonons_scattering": 34, "tunnelling_percent_of_conductivity": 3}, "ground_state": {"method": "r²SCAN", "program": "dft", "energy_above_hull_meV_per_atom": 0, "magnetic_order": "none"}, "notes_on_the_results": {"notes": ["The conductivity would be 62% higher without four-phonon scattering, and 1% lower in the relaxation-time approximation.", "Our own correction for the longest sound waves, which phono3py's mesh samples poorly, gives 13% of the conductivity.", "At 600 K its phonons are strongly damped. Heat then also shifts their frequencies, which is left out, and can change the value by a third or more.", "A separate calculation of its harmonic spectrum, by frozen waves, found no imaginary mode at its own wavevectors."]}, "run_times": {"this_property": ["Drawing of randomly displaced supercells: 2 s on 4 vCPUs (AMD EPYC).", "r²SCAN single point, 86 runs: from 12 s (30 atoms, 9 k-points) to 35 s (50 atoms, 5 k-points) on 4 vCPUs, summing to 27 min.", "r²SCAN single point, 60 runs: from 5 s (50 atoms, 6 k-points) to 20 s (50 atoms, 24 k-points) on 16 vCPUs (AMD EPYC), summing to 8.0 min.", "r²SCAN DFPT permittivity and Born charges with their ground state (10 atoms, 100 k-points, 100-point k-mesh for the density and further k-points of its own for the field's response): 16 s on 16 vCPUs (AMD EPYC).", "phono3py and FourPhonon, phonon Boltzmann transport with three-phonon scattering and randomly sampled four-phonon processes, after a fit of force constants to given forces (10 atoms, 867 three-phonon q-points): 2.9 min on 16 vCPUs (AMD EPYC).", "Together these used 4.8 vCPU-hours."]}}